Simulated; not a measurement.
{"compound": "C15H39N4SbSi3", "formula": "C15H39N4SbSi3", "g_per_mol": 481.5, "smiles": "C[Si](C)(C)[N]1CCN2CC[N]([Si](C)(C)C)[Sb]1[N]([Si](C)(C)C)CC2", "crystal": "The start is a measured structure (at 193 K, Pavel L. Shutov et al., 2002, doi:10.1021/ic0257423; COD 4318861). As it's used here, it's in R-3 and is made of molecules, with 2 C15H39N4SbSi3 in a primitive cell.", "method": "Plane-wave PAW DFT in VASP 6.6.1, at 520 eV, without spin–orbit coupling. rev-vdW-DF2 relaxed the crystal, with its cell and in its starting symmetry unless a mode at Γ proved clearly unstable, and the free molecule. r²SCAN-D4, r²SCAN+rVV10 and, in all but the dearest crystals, PBE0-D4 are single points on those structures. The compound is taken to stay this crystal and to evaporate whole: melting, other crystal forms, the loss of a ligand and decomposition weren't calculated, so a value doesn't show that it can be sublimed. Each molecule is in a cube that keeps it over 9 Å from its images, with a dipole correction. The crystal's k-mesh is 2×2×2 for its energies, in a primitive cell of 10.6×10.6×10.6 Å, and repeats over at least 10.5 Å for its relaxation. PBE0's exact exchange is cut off at 7 Å in both phases. No larger or smaller molecule was tried in the vapour. Every method shares rev-vdW-DF2's harmonic vibrations. The crystal has no thermal expansion or disorder, which overstates the entropy of sublimation and the pressure. The gas is ideal, with one conformer and any mirror image. Above its melting point the real pressure is the liquid's, which is lower. The vibrations come from finite differences, of 0.007 Å in the gas and 0.007 Å in the crystal, in a cell of 124 atoms at one k-point, with Phonopy and no dipole–dipole correction. Imaginary modes count as real, and none as under 8 cm⁻¹. By our own approximation, each group that can turn has a weak further spring, so that its entropy tends to a free rotor's and doesn't grow without limit.", "known_errors": ["In a check against measurements, rev-vdW-DF2 met our marks for enthalpies and temperatures, but missed our mark for changes between like compounds. They're mostly halides, carbonyls, cyclopentadienyls and β-diketonates, with no amide or alkoxide. Some vibrations, single points and gases' shapes were redone after its first scores.", "On 69 measured crystals the enthalpy's mean error was 13% in rev-vdW-DF2, 13% in r²SCAN-D4, 19% in r²SCAN+rVV10 and 11% in PBE0-D4, with biases of +8%, +3%, +17% and +3%. Part of that is the measurements', as two of one compound differ by 13% on average, in the 39 that have several. In rev-vdW-DF2 the change between 92 like pairs was off by 14 kJ/mol (81% of its mean size), with the right sign in 40 of the 53 changes of 10 kJ/mol or more.", "On 29, the kelvins at which a measured pressure is reached were off by 8%, 12%, 8% and 12%, in that order of methods, and the pressures by a mean 1.0, 1.6, 1.0 and 1.7 powers of ten. For the 16 metal-organics, hypothetical packings included, log10 of the calculated pressure over the measured one averaged +1.2, +1.9, +0.1 and +2.4, and 9 M(acac)3's entropies of sublimation were 12 to 20% too high, which r²SCAN+rVV10's high enthalpies offset.", "Hypothetical packings were off by 24% in 25 enthalpies and 15% in 6 temperatures, in rev-vdW-DF2. The worst temperature, ZrBr4's, was off by -44%.", "A second DFT program, our DFT code, repeated 44 early crystals' static energies on the same structures. It differed by a mean 1.5% in r²SCAN+rVV10, but was always lower in rev-vdW-DF2: by 4 to 7% for compounds with carbon, and by up to 18% for halides.", "In small crystals, 680 eV (six tested) or finer grids (five) moved the static energies by 0.6% at most. Another 3 Å on the least vacuum and the mesh's least repeat (eleven) moved them by up to 0.3%, or 2% in SbI3. A larger cell for the vibrations moved six crystals' entropies by up to 1.6%, and their lowest optical modes by up to 7%, but in 39 whose first cell had forces of over 0.04 eV/Å it moved the entropy by up to 6%, and in 17 of those a low mode by 10 to 58%. ", "For a random 30 early molecules of over 35 atoms, a longer search of the gas's shapes, from another seed, gained at most 0.6 kJ/mol (0.3% of the static energy). "], "spin": {"net_unpaired_electrons": "0", "about": "No other spin of the crystal's own molecule was calculated."}, "sublimation": [{"change": "C15H39N4SbSi3, crystal → C15H39N4SbSi3, gas", "static_energy_kJ_per_mol": {"rev-vdW-DF2": 136.4, "r²SCAN-D4": 121.6, "r²SCAN+rVV10": 138.1, "PBE0-D4": 118.9, "range": "19.2 kJ/mol, 15% of their mean size"}, "enthalpy_at_298_K_kJ_per_mol": {"rev-vdW-DF2": 132.6, "r²SCAN-D4": 117.8, "r²SCAN+rVV10": 134.3, "PBE0-D4": 115.1, "range": "19.2 kJ/mol, 15% of their mean size"}, "entropy_at_298_K_and_1_bar_J_per_mol_K": 255, "zero_point_change_kJ_per_mol": -3.3}], "vapour_pressure_over_the_crystal": {"°C": [25, 100, 150, 200], "log10_Pa": {"r²SCAN-D4": [-2.3, 1.8, 3.7, 5.2], "r²SCAN+rVV10": [-5.2, -0.5, 1.7, 3.4], "PBE0-D4": [-1.8, 2.2, 4.1, 5.5]}, "K_at_which_it_is_133_Pa_(1_Torr)": {"rev-vdW-DF2": 429, "r²SCAN-D4": 381, "r²SCAN+rVV10": 435, "PBE0-D4": 372, "range": "63 K, 16% of their mean size"}}, "parts_of_the_first_static_energy_kJ_per_mol": {"parting_the_rigid_molecules_in_rev-vdW-DF2": 141.2, "their_relaxing_in_the_gas_in_rev-vdW-DF2": -4.8, "the_D4_term_of_r²SCAN-D4": 89.8, "the_D4_term_of_PBE0-D4": 141.8}, "in_rev-vdW-DF2": {"mean_bonds_Å": {"measured": {"Sb–N": 2.049, "Si–N": 1.724, "Si–C": 1.864}, "relaxed_crystal": {"Sb–N": 2.083, "Si–N": 1.741, "Si–C": 1.885}, "gas": {"Sb–N": 2.079, "Si–N": 1.741, "Si–C": 1.884}}, "crystal": {"density_g_per_cm3": 1.404, "short_contacts_between_molecules_Å": {"H···H": 2.23, "C···H": 2.92, "C···C": 3.78}, "lowest_optical_modes_at_Γ_cm-1": "37 38 38 43 46 47 47 48 48 55 64 64", "space_group": "R-3", "hall_symbol": "-R 3", "cell_Å_and_degrees": [16.061, 16.061, 15.295, 90.0, 90.0, 120.0], "fractional_sites": "Sb 0.0000 0.0000 0.3461; Si 0.2254 0.0440 0.3179; N 0.0000 0.0000 0.1348; N 0.1329 0.0629 0.2834; C 0.1022 0.0638 0.1232; C 0.1487 0.1228 0.2061; C 0.1791 0.9532 0.4091; C 0.3328 0.1599 0.3559; C 0.9346 0.3294 0.5596; H 0.8023 0.3532 0.4414; H 0.7841 0.4471 0.4006; H 0.1195 0.1715 0.2169; H 0.2267 0.1699 0.1943; H 0.1150 0.8854 0.3889; H 0.2353 0.9360 0.4273; H 0.1608 0.9799 0.4683; H 0.3536 0.2177 0.3072; H 0.3173 0.1844 0.4179; H 0.3958 0.1508 0.3662; H 0.8782 0.2577 0.5380; H 0.9572 0.3773 0.5021; H 0.9971 0.3235 0.5808"}, "gas": {"C15H39N4SbSi3": {"search": "The learned potential OrbMol-v2 relaxed 24 shaken starts, with any groups turned, and no other isomer tried. DFT relaxed the shape that it has in the crystal's start, and the potential's lowest. They ended within 0.3 kJ/mol.", "dipole_D": 0.57, "symmetry_within_0.3_Å": {"symmetry_number": 3, "is_chiral": true}, "lowest_modes_cm-1": "24 24 31 34 34 38 85 85 88 92 132 132", "structure_Å": "Sb 0.433 0.495 0.340; Si -0.675 -0.922 3.139; Si 2.899 -0.967 -1.349; Si -1.467 2.753 -1.196; N -1.461 -1.668 -1.147; N -0.257 -1.115 1.460; N 1.220 -0.509 -1.301; N -1.357 1.176 -0.468; C -1.481 -2.642 -0.080; C -0.597 -1.902 -2.282; C -2.607 -0.804 -1.317; C -0.286 -2.450 0.866; C 0.384 -0.737 -2.479; C -2.568 0.368 -0.326; C -0.815 0.917 3.515; C 0.628 -1.694 4.260; C -2.330 -1.750 3.504; C 3.614 -0.810 0.386; C 3.872 0.133 -2.529; C 3.079 -2.753 -1.927; C 0.276 3.402 -1.487; C -2.405 3.952 -0.086; C -2.368 2.654 -2.849; H -2.413 -2.514 0.495; H -1.477 -3.684 -0.475; H -1.181 -2.056 -3.218; H -0.021 -2.825 -2.100; H -2.595 -0.402 -2.344; H -3.564 -1.362 -1.192; H 0.643 -2.641 0.293; H -0.325 -3.224 1.657; H -0.201 0.172 -2.721; H 1.015 -0.943 -3.366; H -2.642 -0.042 0.700; H -3.469 0.996 -0.473; H -1.537 1.421 2.852; H -1.168 1.050 4.551; H 0.150 1.442 3.429; H 0.763 -2.766 4.040; H 1.603 -1.201 4.121; H 0.351 -1.608 5.324; H -3.149 -1.278 2.937; H -2.319 -2.822 3.249; H -2.575 -1.671 4.577; H 3.047 -1.405 1.121; H 4.651 -1.183 0.386; H 3.641 0.233 0.740; H 3.457 0.095 -3.550; H 3.842 1.184 -2.197; H 4.929 -0.174 -2.592; H 2.600 -3.453 -1.223; H 2.627 -2.912 -2.919; H 4.144 -3.030 -2.004; H 0.878 2.710 -2.098; H 0.221 4.361 -2.030; H 0.821 3.590 -0.548; H -3.420 3.584 0.137; H -1.881 4.085 0.875; H -2.510 4.944 -0.556; H -1.816 2.031 -3.571; H -3.379 2.228 -2.742; H -2.482 3.659 -3.289"}}}, "run_times": ["r²SCAN single point on a molecule, to choose its spin, in VASP (62 atoms): 90 s on 16 vCPUs (Intel Xeon).", "rev-vdW-DF2 relaxation of a crystal and its cell in VASP (124 atoms): 228 s on 16 vCPUs (AMD EPYC).", "rev-vdW-DF2 force constants of a crystal by finite differences in VASP (124 atoms): 2,719 s on 16 vCPUs (AMD EPYC).", "phonons and free energies from the force constants, in Phonopy (124 atoms): 5 s on 4 vCPUs (Intel Xeon).", "single points on a crystal, up to r²SCAN+rVV10, in VASP (124 atoms): 407 s on 16 vCPUs (AMD EPYC).", "single points on a crystal, up to PBE0, in VASP (124 atoms): 3,102 s on 16 vCPUs (AMD EPYC).", "rev-vdW-DF2 single point on a molecule in its crystal's shape, in VASP (62 atoms): 189 s on 16 vCPUs (AMD EPYC).", "a search of a molecule's shapes, with the learned potential OrbMol-v2 (62 atoms): 111 s on 8 vCPUs (AMD EPYC).", "rev-vdW-DF2 relaxation of a molecule in VASP, 2 runs (62 atoms): 579 to 630 s each on 16 vCPUs (AMD EPYC).", "rev-vdW-DF2 force constants of a molecule by finite differences in VASP, 5 runs (62 atoms): 1,364 to 2,219 s each on 16 vCPUs (AMD EPYC, Intel Xeon).", "single points on a molecule, up to r²SCAN+rVV10, in VASP (62 atoms): 389 s on 16 vCPUs (Intel Xeon).", "single points on a molecule, up to PBE0, in VASP (62 atoms): 221 s on 16 vCPUs (Intel Xeon)."]}